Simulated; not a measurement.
{"formula": "K8Bi2Po", "space_group": "Immm", "property": "Bader charges", "method": {"name": "r²SCAN+rVV10, with Bader's analysis of the density", "program": "our DFT code", "known_error": "In our tests on over 100 crystals, our DFT code's and VASP's mean charges of an element differed by 0.01 e in the median, and by about 0.3 e at most, in perchlorates, where our DFT code's match a calculation with all the electrons."}, "notes": ["A Bader charge is not an oxidation state: in a salt it's usually smaller, and in an alloy it also counts how the atoms share the space.", "Our own script averages the atoms' charges, and gives any maximum of the density on a bond between two like atoms of a non-metal or metalloid to those atoms.", "The values leave out spin–orbit coupling.", "The remaining notes are on the crystal's structure and ground state.", "Nearly all the compounds of Po from which the hull is built are copies of like elements' compounds, so a missing competing phase is likelier than usual.", "The ground state's two gaps alone don't show whether spin–orbit coupling has inverted the bands.", "Without spin–orbit coupling, the gap in r²SCAN+rVV10 of a compound of Pb, Bi or Po can be far wider than the real one, as it is in PbTe and Bi₂Te₃.", "With spin–orbit coupling a gap in r²SCAN+rVV10 is usually too narrow, unless the bands are inverted, so it needn't be nearer the real one than the gap without."], "values": {"mean_charges_e": {"K": 0.71, "Bi": -2.06, "Po": -1.57}, "mean_basin_volumes_Å3": {"K": 26.3, "Bi": 79.8, "Po": 78.8}}, "structure": {"cell": {"a": 5.966, "b": 8.494, "c": 17.935}, "sites": [["K", "4g", 0, 0.2819, 0], ["K", "4i", 0, 0, 0.1791], ["K", "8l", 0, 0.2332, 0.3456], ["Bi", "4j", 0.5, 0, 0.3199], ["Po", "2b", 0, 0.5, 0.5]], "relaxed_in": "r²SCAN+rVV10", "starting_structure": "a guess, made by putting other elements into another crystal's structure, with its cell estimated from like compounds, by learned potentials and a fit to DFT's volumes"}, "ground_state": {"method": "r²SCAN+rVV10", "program": "our DFT code", "energy_above_hull_meV_per_atom": 2, "magnetic_order": "none"}, "run_times": {"this_property": ["Our DFT code, r²SCAN+rVV10 single point with Bader charges (11 atoms, 120 k-points): 34 s on 4 vCPUs (AMD EPYC)."]}}